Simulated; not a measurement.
{"formula": "Nb4Cr5MnFe2", "space_group": "Amm2", "property": "a calculation that gave no result", "of": {"calculation": "magnetocrystalline anisotropy", "settings": {"functional": "r2SCAN", "self-consistent": false}}, "method": {"name": "magnetocrystalline anisotropy, for the crystal as relaxed in r²SCAN", "program": "dft"}, "notes": ["The remaining notes are on the crystal's structure and ground state.", "r²SCAN puts the magnetic metals Cr, Fe and Co too low in energy beside many of their compounds, so one that has been made can seem unstable, most of all where that element is among its competing phases.", "r²SCAN can give a metal moments that are too large, or that the real one lacks, and can choose the wrong order."], "caution": "The crystal's structure or ground state is in some doubt; see the notes after the results.", "structure": {"cell": {"a": 7.969, "b": 4.835, "c": 8.68}, "sites": [["Nb", "4c", 0.1879, 0, 0], ["Nb", "4c", 0.3102, 0, 0.3318], ["Cr", "2a", 0, 0, 0.4962], ["Cr", "4c", 0.2437, 0, 0.6655], ["Cr", "4e", 0.5, 0.2495, 0.0842], ["Mn", "2b", 0.5, 0, 0.8383], ["Fe", "4d", 0, 0.2457, 0.2513]], "relaxed_in": "r²SCAN", "starting_structure": "a calculated one, made by putting other elements into a structure from the Materials Project or the Crystallography Open Database and relaxing it with the learned potential PET-OMat"}, "ground_state": {"method": "r²SCAN", "program": "dft", "energy_above_hull_meV_per_atom": 140, "magnetic_order": "ferrimagnetic", "kind_of_order_is_decided_in_this_method": false}, "notes_on_the_results": {"notes": ["The anisotropy is not settled, since spin–orbit coupling cants the spins or mixes the levels too strongly for second variation to hold. Second variation gives K = 3270.98 MJ/m³, which isn't given as a value. Spin–orbit coupling is added to the collinear state by second variation. In r²SCAN the spin moments within atomic spheres are Nb1 0.04; Nb2 0.13; Cr1 1.59; Cr2 −1.13; Cr3 1.39 and −1.08; Mn −2.49; Fe 2.28 and 2.22 μB. The net spin moment gives μ₀M = 0.13 T. The magnetic atoms are taken to be those of Cr1, Cr2, Cr3, Mn and Fe. The finest k-mesh has 2,048 points, with 100 empty bands and a smearing of 0.1 eV.", "The remaining notes are on the crystal's structure and ground state.", "The magnetic order is undecided, since the lowest states are too close to rank with confidence.", "In its magnetic order, a distortion strains the crystal by up to 0.9%, which is averaged out in the structure that is given."]}, "run_times": {"this_calculation": ["r²SCAN single point with force-theorem magnetic anisotropy, 2 runs (12 atoms, 256 k-points, spin-polarised): 4.3 min and 11 min (2,048-point k-mesh for the non-self-consistent bands) on 16 vCPUs (Intel Xeon).", "pymatgen, Ewald sums of magnetic dipoles: 1 s on 4 vCPUs (Intel Xeon).", "Together these used 4.0 vCPU-hours."]}}